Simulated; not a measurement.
{"fragment": "Cl", "formula": "Cl", "covered_by": "Co*, 24 in the cell, or 20.5 a nm²", "face": "CoSi(100)", "about": "Part of a network of reactions for the thermal atomic layer deposition of CoSi on itself. The slab was cut from the crystal at rev-vdW-DF2's lattice (a = 4.419 Å), and is 7.5 Å thick, with its lowest 50% of atoms held and Co and Si outermost. In rev-vdW-DF2 it had the lowest surface energy, by only 1 to 3%, of 29 endings of 6 low-index faces that aren't polar, each in its smallest cell, at chemical potentials midway between those of the film's equilibria with its two neighbouring solids. In rev-vdW-DF2's tests of this slab with Cl, CO and an adatom, a finer k-mesh than the energies' moved an energy of adsorption by up to 0.008 eV (0.5%), a wider cell (where the site was the same) by 0.005 eV (0.3%), and more held layers by 0.01 eV (0.7%), where the percentages are of those energies' mean size. The clean slab has no moment in rev-vdW-DF2, but r²SCAN+rVV10 has a magnetic state that is 20 meV an atom lower, which isn't used.", "method": "Plane-wave PAW DFT in our DFT code. rev-vdW-DF2 made the structures and vibrations, from starts that learned potentials proposed, and r²SCAN+rVV10, optB88-vdW and RPBE are single points on those structures. optB88-vdW is close kin to rev-vdW-DF2, so their agreement shows little. RPBE has no dispersion, so it binds large fragments too weakly, to the slab and to each other. A star marks what is adsorbed. Energies are electronic, with no zero-point energy unless they say so. PET-MAD ran with D3 dispersion. The slab is Co48Si48, with its lowest 48 atoms held, in a cell of 1.17 nm² by 25 Å, with a dipole correction. Its k-mesh is 2×2 shifted for structures and 3×3 for energies, which are extrapolated from a Gaussian smearing of 0.2 eV. Each energy had a search for lower electronic states. rev-vdW-DF2's also tested for a magnet, and the other methods have spin only where it found one. In a bond or a structure the slab's atoms are marked (s) and the layer's (l), and z is from the slab's highest atom under the layer alone. Atoms count as bonded within 1.22 times the sum of their covalent radii plus 0.1 Å, and hollows of different stacking aren't told apart. Wavenumbers are with the slab held still, so by the reduced mass the stretch of a bond to one of its atoms is too low, by up to about half where that atom is much the lighter. The layer is held still too, so the stretch of a heavy atom's bond to one of its light atoms can be several times too low. The layer serves as the surface. Its atoms stay near their places in the lowest arrangement found in which all touch the slab, and none of the slab's moves by over about 1.8 Å. Each energy is taken against that layer alone. Whatever the equation names is added to the whole layer. Whether such a layer would form, or last at a process's temperature, isn't tested here.", "the_layer_alone_in_rev-vdW-DF2": {"copies_by_their_bonds": {"Co to 1 Co and 1 Si": 12, "Co to 2 Co and 3 Si": 6, "Co to 3 Co and 2 Si": 6}, "contacts_of_bonding_length_between_copies": {"Co–Co": 72}}, "known_errors": ["Against 9 binding energies of H, O and small molecules on Ru, Rh and Ir, derived from measurements, the mean absolute error was 0.33 eV (29% of the mean size) in rev-vdW-DF2, 0.49 (43%) in r²SCAN+rVV10, 0.33 (29%) in optB88-vdW and 0.29 (25%) in RPBE. In rev-vdW-DF2, all of them were too strong. RPBE's error is mostly that of NH₃ and two alkanes, which it binds too weakly or not at all. In rev-vdW-DF2, 7 differences between them of over 0.2 eV (0.61 on average) were 25% off, and 100% had the right sign. So rev-vdW-DF2 missed our pass mark (0.2 eV and 25%, with differences under 50% off and 85% right in sign). Trends between faces are barely tested. No measured case had a halogen, a precursor or a large ligand, or was on Mo or a compound.", "That check is of clean faces. Among spectators only two values were checked, water's binding among O on Ru and CO's barrier to burning among O on Rh (with 0.44 of a layer, against the measured 0.5), and the mean absolute error was 0.18 eV (20% of the mean size) in rev-vdW-DF2, 0.33 (37%) in r²SCAN+rVV10, 0.18 (21%) in optB88-vdW and 0.27 (30%) in RPBE. These are too few for a pass.", "A lower arrangement may exist. A fragment that is no step's reactant has seldom had such a start.", "Of 161 random states and tops on covered faces, a search twice as long from another seed found one lower by over 0.1 eV for 29 (18%), by 1.12 eV at most, and only a higher one for 25. It found one for 1 of the 2 that had none.", "In 14 random cases with no spin in the narrower cells, VASP's r²SCAN+rVV10 gave the saddles' heights over their two ends within 0.008 eV of this program's on average (1.0% of their mean size), and 0.04 eV at worst."], "search": "The learned potential PET-MAD relaxed 32 starts. Another learned potential relaxed the lowest again, with more starts. DFT relaxed 5 of the proposed structures.", "reaction": "Cl(g) → Cl*", "its_energy_eV": {"covered": {"rev-vdW-DF2": -3.95, "r²SCAN+rVV10": -4.19, "optB88-vdW": -3.91, "RPBE": -3.42, "range": "0.77 eV, 20% of their mean size (0.28 eV without RPBE)", "signs": "agree"}, "clean": {"rev-vdW-DF2": -3.45, "r²SCAN+rVV10": -3.55, "optB88-vdW": -3.41, "RPBE": -3.01}}, "rise_from_the_clean_face_eV": {"rev-vdW-DF2": -0.49, "optB88-vdW": -0.5, "RPBE": -0.41, "range": "0.09 eV, 19% of their mean size (0.01 eV without RPBE)", "signs": "agree"}, "in_rev-vdW-DF2": {"bonded": "Cl to 2 Co", "bonded_on_the_clean_face": "Cl to 1 Co and 1 Si", "bonds_to_the_slab_Å": {"Cl1–Co(l)": [2.22, 2.24]}, "bader_charge_e": -0.5, "work_function_eV": {"the_layer_alone": 5.01, "with_it": 5.16}, "moment_of_the_cell_μB": {"the_layer_alone": 41.32, "with_it": 40.79}, "wavenumbers_cm-1": "59 162 262", "structure_Å": "Cl1 0.00 0.00 4.04; Co(l) -1.16 0.55 2.21; Co(l) 1.24 -0.43 2.25"}, "notes_on_the_results": {"doubts": ["Cl* has a moment, but r²SCAN+rVV10 would make the whole slab a magnet. So that method ran without spin, and its energy includes rev-vdW-DF2's change with spin, of -4.84 eV.", "The layer alone has a moment, but r²SCAN+rVV10 would make the whole slab a magnet. So that method ran without spin, and its energy includes rev-vdW-DF2's change with spin, of -4.89 eV."]}, "run_times": ["a search for a fragment's layers with the learned potential PET-MAD (124 atoms): 4,373 s on 16 vCPUs (AMD EPYC).", "anneals by molecular dynamics, and relaxations with a learned potential, and not DFT (120 atoms): 119 s on one shared H100.", "relaxations with a learned potential, and not DFT, 2 runs (120 to 121 atoms): 2 to 5 s each on one shared H100.", "rev-vdW-DF2 relaxation of a slab in our DFT code, 9 runs (120 to 121 atoms): 285 to 774 s each on 16 vCPUs (AMD EPYC, Intel Xeon).", "rev-vdW-DF2 single point on a slab in our DFT code, with a search for lower electronic states, 3 runs (120 to 121 atoms): 233 to 279 s each on 32 vCPUs (AMD EPYC).", "a search for a fragment's poses with the learned potential PET-MAD (121 atoms): 67 s on 16 vCPUs (Intel Xeon).", "r²SCAN+rVV10 single point on a slab in our DFT code, with a search for lower electronic states, 2 runs (120 to 121 atoms): 279 to 434 s each on 16 vCPUs (AMD EPYC, Intel Xeon).", "rev-vdW-DF2 single point on a slab in our DFT code, with a search for lower electronic states, 3 runs (120 to 121 atoms): 121 to 205 s each on 16 vCPUs (AMD EPYC, Intel Xeon).", "optB88-vdW single point on a slab in our DFT code, with a search for lower electronic states, 2 runs (120 to 121 atoms): 218 to 328 s each on 32 vCPUs (AMD EPYC, Intel Xeon).", "RPBE single point on a slab in our DFT code, with a search for lower electronic states, 2 runs (120 to 121 atoms): 1,202 to 1,900 s each on 32 vCPUs (Intel Xeon).", "rev-vdW-DF2 force constants of an adsorbate by finite differences in our DFT code (121 atoms): 1,077 s on 16 vCPUs (Intel Xeon)."]}